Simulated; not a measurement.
{"material": "amorphous Si₅₁B₃₆Y₁₃ oxide", "nominal_atomic_percent": {"B": 13.07, "O": 63.7, "Si": 18.51, "Y": 4.72}, "how_its_cells_were_made": "The learned potential PET-MAD-S 1.6 cooled 6 melts of about 101 atoms (starting temperature 3800 to 4400 K) at 100 to 120 K/ps, with its pressure corrected to DFT's, to 45% of their starting temperature, and then to 300 K in a few ps. VASP, in r²SCAN+rVV10 without spin, then relaxed each glass's atoms and volume at 0 K. Springs kept the hot anions from pairing. So fast a quench leaves more disorder than a real glass has, and the composition may really crystallise or unmix.", "cell": "Number 3 of 6. One cell's values scatter about the glass's.", "atoms_in_the_cell": {"B": 14, "O": 65, "Si": 19, "Y": 4}, "structure": {"method": "A learned potential's quench, last relaxed in r²SCAN+rVV10 by our DFT code.", "cubic_cell_side_angstrom": 11.34, "positions_angstrom": {"B": [[4.2, 4.49, 8.39], [6.9, 8.52, 5.54], [7.41, 4.74, 5.41], [0.35, 6.18, 5.28], [6.5, 6.9, 11.14], [9.97, 8.2, 2.39], [6.62, 3.81, 7.57], [3.35, 0.85, 9.76], [4.79, 5.21, 0.82], [1.54, 2.59, 5.09], [10.56, 3.5, 5.18], [11.08, 4.82, 7.03], [2.74, 2.15, 3.06], [3.84, 6.93, 8.28]], "O": [[8.63, 5.77, 9.13], [6.32, 7.44, 9.89], [4.12, 4.2, 0.18], [4.1, 6.99, 4.38], [4.4, 5.62, 2.07], [0.59, 5.56, 1.69], [7.54, 9.46, 8.64], [7.12, 4.88, 6.79], [3.02, 2.45, 1.78], [3.23, 1.95, 10.55], [10.11, 4.12, 6.32], [8.24, 8.0, 5.87], [5.39, 3.88, 8.11], [3.05, 3.77, 8.24], [11.31, 8.02, 2.39], [9.13, 7.6, 3.29], [7.35, 2.68, 7.8], [0.8, 2.41, 8.02], [6.51, 8.31, 4.19], [3.3, 1.07, 3.66], [5.98, 7.58, 6.39], [8.13, 5.68, 4.76], [1.46, 3.71, 0.06], [9.7, 1.48, 7.38], [7.48, 10.09, 11.06], [2.48, 2.38, 6.05], [10.48, 9.76, 5.03], [5.85, 5.77, 0.18], [5.82, 1.73, 3.4], [11.01, 5.02, 8.34], [1.45, 9.05, 6.44], [6.77, 9.88, 5.93], [4.15, 9.28, 5.89], [9.44, 8.98, 1.39], [10.46, 6.78, 5.47], [8.02, 1.33, 4.84], [2.48, 7.35, 2.29], [4.95, 0.49, 5.63], [3.88, 8.14, 8.9], [4.14, 5.76, 8.9], [1.17, 9.3, 9.44], [10.48, 9.46, 7.7], [3.74, 10.96, 10.11], [8.26, 0.65, 9.35], [5.02, 10.52, 7.91], [0.38, 0.1, 6.57], [3.55, 6.86, 6.92], [4.91, 8.23, 2.16], [7.07, 9.79, 2.13], [9.78, 9.78, 10.11], [0.18, 2.49, 5.39], [7.33, 7.57, 0.68], [10.35, 1.26, 3.01], [11.29, 0.23, 9.14], [10.07, 3.74, 3.97], [8.15, 2.75, 2.59], [9.35, 3.16, 9.41], [10.51, 3.35, 1.4], [6.86, 3.68, 4.77], [10.56, 5.05, 10.84], [1.85, 2.9, 3.79], [2.97, 1.04, 8.37], [1.07, 6.3, 4.15], [5.01, 10.49, 3.44], [0.78, 5.33, 6.27]], "Si": [[11.24, 1.09, 7.79], [7.89, 9.07, 0.97], [0.13, 4.41, 0.66], [1.0, 6.81, 2.62], [11.1, 9.92, 9.17], [7.24, 2.35, 3.9], [8.35, 10.38, 9.68], [2.39, 2.42, 7.68], [4.81, 0.64, 4.02], [3.98, 7.03, 2.75], [5.31, 10.42, 6.34], [0.04, 9.72, 6.34], [9.82, 4.75, 9.44], [9.79, 2.71, 2.67], [5.87, 9.21, 3.03], [9.01, 7.04, 4.8], [8.63, 2.01, 8.52], [2.94, 3.09, 0.32], [4.42, 7.66, 5.82]], "Y": [[5.43, 9.54, 9.75], [2.7, 9.82, 8.02], [9.94, 0.49, 4.9], [7.6, 7.25, 8.07]]}}, "density": {"method": "The volume that VASP's r²SCAN+rVV10 gave after the learned potential's quench.", "known_error": "It was 4% from the measured density (root mean square) in 45 oxide glasses and dense films.", "g_per_cm3": 2.37}, "thermal_conductivity": {"method": "Calculated by the harmonic theory of Allen and Feldman, in r²SCAN+rVV10 without spin, by our plane-wave PAW DFT code. That relaxed the cell's atoms again at its volume, to 0.003 eV/Å, and found its force constants by perturbation theory, at 500 eV and Γ. They were interpolated to 4×4×4 wavevectors, with the long-ranged forces of the Born charges. A mode's diffusivity sums its couplings to the others by the heat flux, and we gave that sum's delta function a Gaussian's standard deviation of 1.6 meV, which is four spacings of the lower half of the modes. The modes have Bose–Einstein statistics, and the structure is frozen at every temperature. Anharmonicity, the long free paths of sound waves, any electrons' heat and a film's interfaces are left out.", "known_error": "It usually reads low, and it failed its check on films. For about 55 bulk oxide glasses at room temperature, it gave a median 0.8 of the measured value, and 0.65 to 1.1 for eight in ten. About a quarter of those were measured as diffusivities, which we multiplied by our own heat capacities. For 19 oxide and nitride films the median was 0.8 too, but that range was 0.5 to 1.6, and it predicted the changes between one laboratory's films no better than assuming none. In–Zn and In–Ga–Zn oxides read 0.45 to 0.75, and no oxide of Hf or Zr could be checked. Other temperatures are nearly unchecked, and the cold values can be much lower still, as Si₃N₄'s was at 100 K.", "at_300_k_w_per_m_k": 0.608, "along_x_y_and_z_at_300_k_w_per_m_k": [0.618, 0.614, 0.592], "by_temperature_w_per_m_k": {"100 K": 0.307, "150 K": 0.418, "200 K": 0.499, "250 K": 0.561, "300 K": 0.608, "400 K": 0.676, "500 K": 0.722, "600 K": 0.752}}, "dielectric_response": {"method": "Perturbation theory in r²SCAN+rVV10 by our DFT code, on a shifted 2×2×2 mesh, with the ions' part from the harmonic modes at Γ. One soft mode can dominate that part in a cell.", "known_error": "These weren't themselves checked against measurements. In 356 oxide cells both constants were a median 2% above those of a method in VASP, whose static constant erred by about 25% against measured oxides. That one was 1.6 to 1.8 times too high for five of nine films with much La or Zr, and only 0.4 to 0.6 of the four highest measured constants, those of Nb₂O₅, SrTa₂O₆, LaLuO₃ and a bismuth borate.", "electronic_dielectric_constant": 2.27, "static_dielectric_constant": 4.45, "mean_born_charges_e": {"B": 2.28, "O": -1.64, "Si": 3.21, "Y": 3.35}}, "run_times": ["r²SCAN+rVV10 relaxation, perturbation theory with a field and Allen–Feldman sums in our DFT code (102 atoms): 430 s on 16 vCPUs (AMD EPYC)."]}